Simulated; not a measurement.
{"material": "amorphous SiO₂/largely crystalline HfO₂ with an oxide layer of Tc, at 10.9×10¹⁴ cations/cm²", "family": "thinner and thicker dipole layers between amorphous silica and largely crystalline hafnia", "design": {"dopant": "Tc", "codopant": null, "share": 50, "cations": 12}, "added_cations_1e14_per_cm2": {"Tc": 10.88}, "method": "Learned potentials made this structure. NEP89 quenched the two films, and PET-MAD relaxed them, and then, with every mass set to 25 u, melted the middle of the stack at 5000 K, held it at 3200 K for 4.5 ps, cooled it to 1400 K in 9 ps and then to 100 K, and relaxed it. r²SCAN at 500 eV (PAW, Γ point, dipole correction) then relaxed it for up to 12 steps, towards 0.12 eV/Å. Atoms tagged 0 stayed where the potentials put them, and those tagged 2 moved as one body. The undoped stacks' and crystalline oxides' values were calculated beforehand in the DFT code, with the same PAW files. A threshold shift is the vacuum step of a blank, which is the same stack with a layer of HfO₂, less this stack's. In trials with Tc alone, at eight cations a cell, no chain of bonds joined the silica to the hafnia in 8 of 11 cells. The shift of such a cell is that of two separate faces with the oxide between them, and not of a bonded gate stack. The blank's layer has as many cations as this one. What HSE06 adds to the blank is taken from a blank with eight. No cell was tested for whether bonds still join the silica to the hafnia.", "check_against_measurements": "At this dose the method failed its check. With La, Al and Y, mean shifts from the blank were 0.37 V off, where predicting no shift gives 0.29, though the three came out in the measured order. From the stack with no layer, which wasn't the check's zero, they were 0.20 V off. The measured values were interpolated or scaled from other doses, and the other elements and quantities are unchecked at this one. No measured shift was compared for Tc.", "limits": "There is no silicon channel, gate metal or fixed charge, and the layer was put at the interface by hand. The potentials have no explicit long-range electrostatics. PET-MAD's energies favour large dipoles more than r²SCAN's do, so it probably exaggerates differences between layers. The slab's free faces can set its gap. The melt's height is fixed by an assumed volume for each oxide, which the added thickness mostly repeats.", "note": "This is one small glass. Its step scatters from glass to glass by 0.6 to 1.2 V, depending on the layer, so only the mean of many is a prediction. A state's shares are as the DFT code divides it among the atoms, and another division would give other shares.", "zero_of_the_shifts": "The blank only adds HfO₂ to HfO₂, which should shift nothing, yet its vacuum step lies 0.41 ± 0.05 V from that of the stack with no layer, for an unknown cause. So the zero of these shifts is unsure by about that much, and those from the blank were mostly more negative than the measured ones.", "r2SCAN": {"vacuum_step_hafnia_less_silica_eV": -0.848, "slab_gap_eV": 0.79, "highest_filled_state_shares": {"O": 0.95, "Si": 0.0, "Hf": 0.05, "Tc": 0.0}, "lowest_empty_state_shares": {"O": 0.47, "Si": 0.0, "Hf": 0.0, "Tc": 0.53}, "threshold_shift_V": -0.298, "largest_force_left_eV_per_angstrom": 2.129, "dopants": {"Tc": {"effective_coordination_number": 3.79, "oxygen_bond_angstrom": 1.708, "share_of_its_oxygens_on_Si": 0.0, "share_of_its_oxygens_on_Hf": 0.18}}, "Si_O_Si_bridges": 48, "oxygens_on_one_Si": 0, "O_O_bonds": 0}, "structure_from_the_learned_potentials": {"cell_angstrom": [10.5, 10.5, 35.0], "elements": "O Si Si O O Si Si O O Si O O Si O O O O O Si O O O O O O O O O Si O O Si O O O Si Si O O O Si O O O Si O O Si O O Si Si Si O Si O O O O Si O O Si Si Si O Si Si O O O O O O Hf O Hf Hf O O O O Hf Hf O Hf O O O O O O Hf Hf O O Hf Hf O O Hf O O Hf Hf O O O O Hf Hf O O Hf O O Hf O O O O O Hf O O Hf O Hf O Hf O O O O Hf O O O Hf O O O O Hf Tc Tc O O O O O O Tc O O Tc O Tc O O Tc Tc O O Tc O O O O O O O O O O Tc O O O O O O O O O Tc O O O O O Tc O O O O Tc O", "tags": "011101000001011010001111010101010000000011110111101000111001010111011001112211222121221112221211221122122221111211211122121212111222221211221121111111111111111111111111111111111111111111111111111111", "positions_angstrom": [[0.079, 10.281, 7.547], [7.516, 2.794, 11.424], [6.991, 5.562, 10.619], [1.222, 3.579, 9.686], [1.404, 2.57, 7.343], [6.478, 3.23, 8.919], [5.028, 10.358, 6.911], [2.867, 2.865, 5.233], [10.083, 4.404, 7.566], [9.795, 4.608, 5.955], [2.537, 8.238, 8.315], [7.615, 2.512, 9.827], [1.362, 2.436, 5.722], [8.96, 8.546, 11.588], [4.496, 0.417, 10.833], [9.0, 10.304, 5.388], [7.806, 6.862, 10.099], [5.268, 10.115, 8.49], [1.043, 3.939, 8.143], [8.203, 4.44, 5.604], [8.661, 9.139, 9.016], [5.694, 6.165, 11.384], [7.841, 1.319, 19.745], [0.66, 8.904, 10.062], [4.459, 1.349, 6.608], [0.128, 10.323, 12.204], [0.972, 0.906, 5.331], [4.454, 8.224, 10.152], [0.024, 10.211, 5.909], [1.466, 4.777, 11.976], [4.045, 9.175, 6.378], [4.676, 2.039, 10.905], [6.815, 3.069, 7.387], [0.403, 8.743, 5.388], [2.076, 5.134, 7.748], [9.358, 0.05, 8.599], [3.682, 5.298, 7.97], [0.218, 3.483, 5.194], [10.279, 6.094, 5.505], [7.656, 1.917, 5.268], [4.338, 6.702, 10.69], [0.77, 7.534, 12.318], [7.715, 4.433, 11.574], [3.28, 2.8, 11.325], [0.621, 7.326, 6.128], [3.931, 5.604, 9.546], [5.974, 2.409, 11.868], [5.187, 9.663, 10.042], [6.669, 9.354, 10.636], [2.228, 7.192, 5.918], [0.048, 8.82, 11.586], [4.264, 2.882, 6.079], [7.805, 0.562, 6.133], [8.265, 0.832, 7.678], [10.074, 1.195, 11.492], [5.076, 2.571, 9.421], [6.531, 4.811, 9.26], [6.435, 10.212, 6.129], [4.238, 3.925, 7.336], [1.623, 6.349, 11.548], [4.31, 6.599, 7.216], [1.224, 6.465, 9.972], [3.308, 7.849, 6.926], [1.741, 3.353, 11.194], [1.136, 7.77, 8.988], [9.844, 0.884, 9.905], [7.058, 3.302, 5.816], [7.977, 8.46, 10.314], [3.171, 6.7, 11.796], [5.545, 3.432, 5.199], [0.199, 7.421, 7.713], [8.68, 1.861, 12.081], [7.004, 0.125, 25.674], [7.03, 2.385, 15.992], [4.183, 3.724, 28.28], [0.301, 3.727, 29.754], [5.9, 1.966, 25.663], [3.223, 7.392, 24.281], [5.599, 5.479, 27.797], [3.069, 5.474, 27.992], [2.743, 0.223, 29.802], [9.558, 4.209, 13.903], [6.847, 1.973, 29.38], [0.575, 5.397, 25.709], [8.32, 5.475, 27.992], [6.848, 8.973, 29.38], [10.47, 1.073, 20.298], [1.717, 0.209, 26.004], [6.974, 7.297, 25.856], [7.992, 7.223, 29.804], [5.552, 3.727, 29.752], [5.596, 1.977, 27.795], [3.234, 3.593, 24.395], [1.598, 8.972, 29.382], [7.272, 2.063, 24.093], [7.815, 7.993, 17.587], [1.598, 5.473, 29.382], [4.184, 7.225, 28.281], [6.642, 7.78, 14.558], [3.033, 1.587, 16.771], [1.598, 1.974, 29.38], [0.302, 0.227, 29.753], [1.179, 8.832, 20.65], [9.435, 3.724, 28.28], [9.434, 7.226, 28.28], [0.301, 7.229, 29.756], [0.347, 1.978, 27.796], [9.714, 0.24, 26.097], [6.955, 3.743, 25.942], [8.464, 7.158, 24.496], [5.749, 5.474, 25.642], [3.07, 8.973, 27.992], [6.96, 8.821, 23.745], [5.771, 8.983, 25.7], [7.993, 0.223, 29.803], [9.677, 3.75, 26.119], [8.545, 0.389, 24.302], [1.78, 3.772, 25.92], [2.742, 7.221, 29.805], [3.069, 1.976, 27.991], [8.976, 9.306, 19.702], [8.319, 8.975, 27.992], [3.132, 0.23, 24.483], [2.744, 3.723, 29.806], [4.471, 3.7, 26.112], [9.433, 0.225, 28.279], [4.462, 0.196, 26.155], [8.389, 3.744, 24.455], [2.324, 6.532, 19.614], [4.183, 0.225, 28.279], [5.551, 0.228, 29.753], [0.349, 5.479, 27.798], [8.32, 1.975, 27.99], [5.551, 7.228, 29.756], [0.538, 8.987, 25.642], [0.348, 8.978, 27.796], [9.712, 7.196, 26.166], [1.704, 7.061, 25.586], [6.848, 5.473, 29.382], [5.598, 8.977, 27.797], [1.501, 4.76, 23.62], [7.181, 5.461, 24.14], [7.994, 3.723, 29.804], [0.636, 1.964, 25.702], [6.713, 8.079, 22.108], [2.525, 7.815, 20.685], [0.175, 9.413, 17.779], [4.441, 9.02, 24.175], [3.541, 1.843, 19.918], [2.276, 7.465, 17.048], [4.097, 3.914, 15.786], [9.761, 2.01, 24.239], [8.977, 0.334, 20.491], [4.45, 7.277, 26.122], [6.532, 6.202, 19.435], [5.86, 9.261, 14.419], [9.711, 5.56, 24.217], [0.345, 4.278, 14.96], [1.63, 3.01, 14.643], [4.185, 1.611, 14.27], [6.702, 6.52, 17.786], [3.283, 2.498, 15.388], [5.196, 6.827, 17.114], [1.167, 5.828, 14.714], [9.704, 8.051, 17.729], [0.743, 2.257, 11.812], [8.617, 0.161, 22.244], [4.941, 9.555, 15.795], [1.12, 3.818, 21.064], [8.23, 0.106, 16.922], [9.516, 8.95, 24.275], [5.438, 6.995, 22.114], [0.109, 6.217, 21.586], [7.182, 0.088, 14.276], [4.888, 9.265, 13.05], [0.304, 4.685, 22.228], [10.173, 6.938, 18.878], [5.695, 1.67, 21.542], [2.763, 7.132, 22.344], [3.407, 7.299, 14.629], [1.915, 9.079, 24.14], [3.873, 8.707, 20.201], [9.529, 1.678, 15.077], [6.528, 9.163, 20.847], [4.17, 5.491, 24.292], [8.019, 1.095, 15.579], [3.285, 0.436, 22.314], [1.989, 1.931, 24.184], [3.55, 3.361, 22.262], [8.204, 7.219, 22.088], [10.139, 7.335, 16.218], [4.024, 1.825, 21.519], [1.395, 9.045, 14.982], [10.329, 4.202, 16.543], [7.412, 5.199, 17.026], [9.251, 3.881, 22.378], [1.935, 7.511, 15.41], [4.506, 1.93, 24.25]]}, "structure_after_r2SCAN": {"cell_angstrom": [10.5, 10.5, 35.0], "elements": "O Si Si O O Si Si O O Si O O Si O O O O O Si O O O O O O O O O Si O O Si O O O Si Si O O O Si O O O Si O O Si O O Si Si Si O Si O O O O Si O O Si Si Si O Si Si O O O O O O Hf O Hf Hf O O O O Hf Hf O Hf O O O O O O Hf Hf O O Hf Hf O O Hf O O Hf Hf O O O O Hf Hf O O Hf O O Hf O O O O O Hf O O Hf O Hf O Hf O O O O Hf O O O Hf O O O O Hf Tc Tc O O O O O O Tc O O Tc O Tc O O Tc Tc O O Tc O O O O O O O O O O Tc O O O O O O O O O Tc O O O O O Tc O O O O Tc O", "tags": "011101000001011010001111010101010000000011110111101000111001010111011001112211222121221112221211221122122221111211211122121212111222221211221121111111111111111111111111111111111111111111111111111111", "positions_angstrom": [[0.079, 10.281, 7.547], [7.504, 2.783, 11.428], [6.995, 5.546, 10.62], [1.211, 3.582, 9.688], [1.404, 2.57, 7.343], [6.469, 3.212, 8.921], [5.028, 10.358, 6.911], [2.867, 2.865, 5.233], [10.083, 4.404, 7.566], [9.795, 4.608, 5.955], [2.537, 8.238, 8.315], [7.601, 2.495, 9.832], [1.362, 2.436, 5.722], [8.951, 8.534, 11.566], [4.512, 0.392, 10.856], [9.0, 10.304, 5.388], [7.796, 6.848, 10.082], [5.268, 10.115, 8.49], [1.043, 3.939, 8.143], [8.203, 4.44, 5.604], [8.669, 9.129, 8.998], [5.696, 6.142, 11.383], [8.117, 0.747, 20.147], [0.652, 8.905, 10.048], [4.459, 1.349, 6.608], [0.108, 10.311, 12.198], [0.972, 0.906, 5.331], [4.472, 8.211, 10.141], [0.024, 10.211, 5.909], [1.489, 4.78, 11.982], [4.045, 9.175, 6.378], [4.663, 2.022, 10.899], [6.815, 3.069, 7.387], [0.403, 8.743, 5.388], [2.076, 5.134, 7.748], [9.358, 0.05, 8.599], [3.682, 5.298, 7.97], [0.218, 3.483, 5.194], [10.279, 6.094, 5.505], [7.656, 1.917, 5.268], [4.343, 6.694, 10.69], [0.745, 7.523, 12.294], [7.726, 4.418, 11.569], [3.261, 2.772, 11.307], [0.621, 7.326, 6.128], [3.934, 5.595, 9.544], [5.954, 2.414, 11.86], [5.194, 9.653, 10.037], [6.68, 9.35, 10.615], [2.228, 7.192, 5.918], [0.039, 8.811, 11.57], [4.264, 2.882, 6.079], [7.805, 0.562, 6.133], [8.265, 0.832, 7.678], [10.064, 1.19, 11.498], [5.069, 2.542, 9.409], [6.527, 4.79, 9.266], [6.435, 10.212, 6.129], [4.238, 3.925, 7.336], [1.631, 6.349, 11.552], [4.31, 6.599, 7.216], [1.237, 6.463, 9.969], [3.308, 7.849, 6.926], [1.728, 3.356, 11.201], [1.138, 7.764, 8.989], [9.838, 0.882, 9.907], [7.058, 3.302, 5.816], [7.977, 8.446, 10.288], [3.177, 6.716, 11.789], [5.545, 3.432, 5.199], [0.199, 7.421, 7.713], [8.651, 1.826, 12.086], [6.875, -1.261, 25.858], [7.342, 1.944, 15.514], [4.053, 2.301, 28.332], [0.171, 2.304, 29.807], [5.754, 0.563, 25.729], [3.089, 5.964, 24.332], [5.468, 4.056, 27.85], [2.939, 4.051, 28.044], [2.613, -1.2, 29.855], [10.012, 3.992, 14.43], [6.716, 0.55, 29.433], [0.47, 3.958, 25.786], [8.19, 4.051, 28.045], [6.717, 7.549, 29.433], [10.645, 0.025, 20.655], [1.558, -1.217, 26.05], [6.814, 5.988, 25.645], [7.862, 5.799, 29.857], [5.422, 2.304, 29.805], [5.466, 0.554, 27.847], [3.116, 2.165, 24.428], [1.468, 7.548, 29.434], [7.122, 0.616, 24.159], [8.076, 7.612, 17.24], [1.467, 4.05, 29.435], [4.054, 5.801, 28.334], [6.814, 7.074, 14.58], [3.295, 0.913, 16.99], [1.467, 0.55, 29.433], [0.172, -1.196, 29.806], [1.006, 7.566, 20.835], [9.304, 2.301, 28.333], [9.304, 5.802, 28.333], [0.171, 5.805, 29.809], [0.217, 0.554, 27.849], [9.564, -1.201, 26.157], [6.833, 2.327, 25.995], [8.401, 5.649, 24.494], [5.62, 4.063, 25.66], [2.94, 7.55, 28.045], [6.693, 8.085, 23.578], [5.608, 7.625, 25.772], [7.863, -1.201, 29.855], [9.555, 2.318, 26.175], [8.358, -1.057, 24.429], [1.666, 2.347, 25.967], [2.612, 5.798, 29.857], [2.939, 0.552, 28.044], [8.906, 8.704, 19.375], [8.189, 7.551, 28.045], [2.961, -1.191, 24.537], [2.613, 2.3, 29.858], [4.35, 2.295, 26.145], [9.303, -1.198, 28.332], [4.298, -1.202, 26.208], [8.265, 2.279, 24.517], [2.16, 5.41, 19.559], [4.052, -1.199, 28.332], [5.421, -1.195, 29.806], [0.218, 4.055, 27.85], [8.189, 0.552, 28.043], [5.421, 5.804, 29.808], [0.375, 7.555, 25.685], [0.218, 7.554, 27.849], [9.579, 5.753, 26.201], [1.574, 5.62, 25.625], [6.718, 4.05, 29.434], [5.468, 7.554, 27.85], [1.414, 3.357, 23.634], [7.088, 3.993, 24.177], [7.863, 2.3, 29.857], [0.496, 0.544, 25.755], [6.621, 7.064, 22.125], [2.376, 6.568, 20.772], [0.403, 9.249, 18.084], [4.267, 7.605, 24.26], [3.356, 0.422, 19.961], [2.628, 7.912, 17.163], [4.565, 3.194, 16.332], [9.603, 0.545, 24.312], [9.068, -0.51, 20.622], [4.326, 5.849, 26.17], [7.233, 5.59, 19.077], [6.181, 8.622, 14.433], [9.628, 4.076, 24.254], [0.719, 3.946, 15.567], [2.026, 2.743, 15.057], [4.418, 1.144, 14.5], [7.062, 6.046, 17.465], [3.612, 1.963, 15.742], [5.425, 6.294, 17.138], [1.395, 5.461, 15.76], [9.855, 7.981, 17.848], [0.717, 2.267, 11.816], [8.647, -1.117, 22.217], [5.274, 8.964, 15.8], [1.081, 2.593, 21.004], [8.556, -0.072, 16.9], [9.306, 7.529, 24.329], [5.321, 6.019, 22.24], [-0.102, 4.891, 21.676], [7.598, -0.643, 14.271], [5.184, 8.691, 13.085], [0.238, 3.341, 22.229], [10.432, 6.57, 18.568], [5.563, 0.141, 21.507], [2.623, 5.732, 22.35], [2.759, 7.337, 14.543], [1.746, 7.643, 24.193], [3.716, 7.494, 20.349], [9.875, 1.147, 14.842], [6.603, 7.905, 20.676], [4.06, 4.073, 24.312], [8.368, 0.631, 15.386], [3.123, -0.973, 22.369], [1.841, 0.524, 24.233], [3.467, 1.911, 22.3], [8.047, 6.088, 22.325], [10.414, 7.688, 16.037], [3.896, 0.374, 21.542], [1.707, 9.665, 15.336], [10.536, 3.497, 17.021], [7.692, 4.837, 16.493], [9.271, 2.397, 22.434], [1.83, 8.041, 15.737], [4.364, 0.496, 24.303]]}, "run_times": ["melt and quench of 2 cells with the learned potential PET-MAD, 64 runs (198 atoms): 2,517 to 8,341 s each on 4 vCPUs (AMD EPYC, Intel Xeon).", "r²SCAN relaxation, 91 runs (198 atoms): 390 to 1,770 s each on 16 vCPUs (AMD EPYC, Intel Xeon).", "HSE06 single point (198 atoms): 1,706 s on 16 vCPUs (AMD EPYC).", "r²SCAN relaxation, 2 runs (198 atoms): 1,779 to 1,845 s each on 16 vCPUs (AMD EPYC, Intel Xeon)."]}